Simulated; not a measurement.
{"formula": "Sr2PtSbN", "space_group": "P4/mmm", "property": "relaxed structure and formation energy", "method": {"name": "r²SCAN+rVV10", "program": "dft"}, "notes": ["A learned potential took the relaxation's first steps, and DFT finished it. No distortion of lower symmetry was looked for, except any that an order of spins or orbitals brings, so the crystal may be unstable against one.", "The values with spin–orbit coupling rest on a further run, with no atom moved. All the others leave it out.", "The hull is built from a list of measured and predicted phases of these elements, in the same method. Most of those were relaxed by a learned potential and then loosely by DFT, which in a few left the potential's cell as it was.", "In our tests the cohesive energies of 22 transition metals missed by 0.4 eV per atom on average, and a compound carries its elements' errors in proportion.", "The states at the Fermi level are averaged over about 0.1 eV.", "Our list of phases has no other structure of this formula, so none was compared."], "values": {"formation_energy_eV_per_atom": -0.915, "energy_above_hull_meV_per_atom": 92, "cohesive_energy_eV_per_atom": 4.43, "band_gap_eV": 0.0, "states_at_fermi_level_per_eV_per_atom": 0.26, "unenhanced_sommerfeld_coefficient_mJ_per_K2_per_mol_of_atoms": 0.62, "density_g_per_cm3": 6.94, "volume_Å3_per_atom": 24.21, "magnetic_order": "none", "formation_energy_with_spin_orbit_eV_per_atom": -0.908, "band_gap_with_spin_orbit_eV": 0.0, "states_at_fermi_level_with_spin_orbit_per_eV_per_atom": 0.26, "dimensions_of_bonding": 3, "is_polar": false, "nearest_neighbours_Å": {"Pt–N": 1.88, "Sr–N": 2.84, "Sr–Sb": 3.4}, "neighbours": {"Sr": "2 N at 2.84 Å (180° apart), 4 Pt at 3.40 Å and 4 Sb at 3.40 Å", "Pt": "2 N at 1.88 Å (180° apart) and 8 Sr at 3.40 Å", "Sb": "8 Sr at 3.40 Å", "N": "2 Pt at 1.88 Å (180° apart) and 4 Sr at 2.84 Å [NPt₂Sr₄ octahedron]"}, "shortest_distances_of_other_pairs_Å": {"Sr–Sr": 3.76, "Pt–Pt": 3.76, "Sb–Sb": 3.76}, "lowest_mixture_of_other_formulas": [{"formula": "SrPtSb", "space_group": "I4_1md", "share_of_atoms": 0.45, "formation_energy_eV_per_atom": -1.065, "structure_is_from": "Alexandria"}, {"formula": "Sr3SbN", "space_group": "Pm-3m", "share_of_atoms": 0.25, "formation_energy_eV_per_atom": -1.17, "structure_is_from": "the Materials Project"}, {"formula": "SrN2", "space_group": "I4/mmm", "share_of_atoms": 0.15, "formation_energy_eV_per_atom": -0.73, "structure_is_from": "the Materials Project"}, {"formula": "SrPtN", "space_group": "P4_2/mmc", "share_of_atoms": 0.15, "formation_energy_eV_per_atom": -0.837, "structure_is_from": "Alexandria"}], "energy_above_that_mixture_meV_per_atom": 92}, "structure": {"cell": {"a": 5.672, "c": 3.762}, "sites": [["Sr", "2e", 0, 0.5, 0.5], ["Pt", "1a", 0, 0, 0], ["Sb", "1c", 0.5, 0.5, 0], ["N", "1b", 0, 0, 0.5]], "relaxed_in": "r²SCAN+rVV10", "before_relaxation": {"source": "a calculated one from the Alexandria database", "space_group": "P4/mmm", "cell": {"a": 5.745, "c": 3.799}, "sites": [["Sr", "2e", 0, 0.5, 0.5], ["Pt", "1a", 0, 0, 0], ["Sb", "1c", 0.5, 0.5, 0], ["N", "1b", 0, 0, 0.5]]}}, "notes_on_the_results": {"notes": ["The formation energy is relative to fcc Sr (ferromagnetic in r²SCAN+rVV10, unlike the real metal; the moments lower that metal by about 8 meV per Sr atom), fcc Pt, rhombohedral Sb and N₂ molecules.", "No lower state came from starting with parallel or opposed spins."], "on_the_method": {"known_error": "On compounds with a large volume per atom in our tests, it missed measured formation enthalpies by 0.06 eV per atom and volumes by 1.7% on average. Its competing phases and elements may have used any of our builds. Put on one zero, their energies agreed within 0.13 meV per atom in nine of ten, but about one magnetic run in fifty ended in another state."}}, "run_times": {"relaxation_and_ground_state": ["The learned potential PET-MAD, first guess at the structure, which DFT may not use (5 atoms): 12 s on 4 vCPUs (AMD EPYC).", "r²SCAN+rVV10 single point, 10 runs: from 8 s (5 atoms, 250 k-points, light settings) to 30 s (10 atoms, 5×5×5 k-mesh, spin-polarised, light settings) on 4 vCPUs (Intel Xeon), summing to 2.7 min.", "r²SCAN+rVV10 single point (10 atoms, 160 k-points, spin-polarised, light settings): 7 s on 16 vCPUs (AMD EPYC).", "r²SCAN+rVV10 relaxation (5 atoms, 300 k-points, 5 steps): 17 s on 4 vCPUs (Intel Xeon).", "r²SCAN+rVV10 relaxation (5 atoms, 720 k-points, 4 steps): 13 s on 16 vCPUs (Intel Xeon).", "r²SCAN+rVV10 single point with band energies (5 atoms, 350 k-points, bands at 165 k-points): 14 s on 4 vCPUs (Intel Xeon).", "r²SCAN+rVV10 single point with density of states (5 atoms, 200 k-points, 1,600-point k-mesh for the density of states): 12 s on 4 vCPUs (Intel Xeon).", "r²SCAN+rVV10+SOC single point with density of states (5 atoms, 200 k-points, 1,600-point k-mesh for the density of states): 21 s on 16 vCPUs (Intel Xeon).", "Together these used 25 vCPU-minutes."]}}